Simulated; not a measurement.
{"formula": "C2H11N9O8", "space_group": "Cc", "property": "effective masses", "method": {"name": "r²SCAN+rVV10 without spin–orbit coupling or phonons, as the bare bands' conductivity masses, averaged over each edge's carriers at 300 K", "program": "The DFT code and BoltzTraP2 26.3.1"}, "notes": ["A carrier's mass is the harmonic mean over directions.", "The distance to the next band is the least at one k-point, among the states within 0.1 eV of the edge.", "A density-of-states mass gives the effective density of states at 300 K, and can lie under the conductivity mass where a band isn't parabolic.", "Values are capped at 50 mₑ. A heavier mass is only rough, and the interpolation's noise can make it far too light.", "Coordinates of k are in the reciprocal axes of the conventional cell.", "The remaining notes are on the crystal's structure and ground state.", "In a crystal of molecules, the gap in r²SCAN+rVV10 was typically 35 to 45% narrower than by G₀W₀ in our tests."], "caution": "Some of these results are doubtful; see the notes after them.", "values": {"electron_mass_mₑ": "over 50", "electron_masses_by_direction_mₑ": {"at 9° from a": "over 50", "at 9° from the normal to the ab plane": "over 50", "along b": "over 50"}, "electron_density_of_states_mass_mₑ": 21, "effective_density_of_conduction_states_at_300_K_per_cm3": 2.4e+21, "conduction_bottom_at": "zone-boundary point k = (1, 0, 0)", "distance_to_the_next_conduction_band_eV": 0.0, "hole_mass_mₑ": 17, "hole_masses_by_direction_mₑ": {"at 13° from a": 9.0, "at 13° from the normal to the ab plane": 31, "along b": 35}, "hole_density_of_states_mass_mₑ": 14, "effective_density_of_valence_states_at_300_K_per_cm3": 1.4e+21, "valence_top_at": "Γ", "distance_to_the_next_valence_band_eV": 0.0}, "structure": {"cell": {"a": 12.892, "b": 6.548, "c": 13.777, "beta": 116.66}, "sites": [["C", "4a", 0, 0.0956, 0], ["C", "4a", 0.2308, 0.2102, 0.5605], ["H", "4a", 0.0086, 0.0034, 0.1456], ["H", "4a", 0.0181, 0.2021, 0.871], ["H", "4a", 0.0857, 0.3558, 0.5394], ["H", "4a", 0.1331, 0.2609, 0.9974], ["H", "4a", 0.0996, 0.3169, 0.4193], ["H", "4a", 0.126, 0.1468, 0.1526], ["H", "4a", 0.2296, 0.2597, 0.7061], ["H", "4a", 0.3529, 0.1329, 0.7116], ["H", "4a", 0.358, 0.4275, 0.9757], ["H", "4a", 0.3807, 0.0609, 0.5686], ["H", "4a", 0.3538, 0.4573, 0.3593], ["O", "4a", 0.0053, 0.4631, 0.2762], ["O", "4a", 0.0164, 0.4506, 0.6291], ["O", "4a", 0.155, 0.3691, 0.7871], ["O", "4a", 0.1677, 0.1232, 0.344], ["O", "4a", 0.2708, 0.3131, 0.2163], ["O", "4a", 0.2938, 0.3183, 0.0695], ["O", "4a", 0.3348, 0.0267, 0.895], ["O", "4a", 0.4355, 0.4063, 0.2242], ["N", "4a", 0.0504, 0.0733, 0.1072], ["N", "4a", 0.0516, 0.2053, 0.953], ["N", "4a", 0.0601, 0.4523, 0.7316], ["N", "4a", 0.1302, 0.2968, 0.5006], ["N", "4a", 0.2638, 0.0705, 0.4116], ["N", "4a", 0.2748, 0.2017, 0.6673], ["N", "4a", 0.2998, 0.1246, 0.5186], ["N", "4a", 0.3334, 0.3452, 0.1701], ["N", "4a", 0.398, 0.4929, 0.4392]], "relaxed_in": "r²SCAN+rVV10", "starting_structure": "a measured one from the Crystallography Open Database"}, "ground_state": {"method": "r²SCAN+rVV10", "program": "dft", "energy_above_hull_meV_per_atom": 390, "magnetic_order": "none"}, "notes_on_the_results": {"notes": ["Electrons, whose edge lies at the zone-boundary point k = (1, 0, 0): 64 mₑ at 9° from a, 160 at 9° from the normal to the ab plane and 190 along b, with a harmonic mean of 110. Their density-of-states mass, with all bands and valleys, is 21.2 mₑ. At the edge's own wavevector, the next band lies 0.03 eV higher. Among the states within 0.1 eV of the edge, that vertical distance falls to zero.", "A check of the slopes at some points suggests that the interpolation makes the electrons about 8% too heavy."], "on_the_method": {"known_error": "We have no test on crystals of molecules or on bands as narrow as its electrons' and holes', whose masses depend strongly on the functional, and whose real carriers often hop as small polarons."}}, "run_times": {"this_property": ["r²SCAN+rVV10 single point with band energies, 5 runs (60 atoms, 25 k-points): from 17 s (bands at 36 k-points) to 2.0 min (bands at 320 k-points) on 16 vCPUs, summing to 5.7 min.", "BoltzTraP2, band interpolation and Boltzmann transport (60 atoms, 10 bands, 194 irreducible k-points): 5 s on 4 vCPUs (AMD EPYC).", "Together these used 92 vCPU-minutes."]}}